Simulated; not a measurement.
{"formula": "AgSbS2", "space_group": "C2/c", "property": "Seebeck coefficient against doping and temperature", "of": {"carriers": "holes"}, "method": {"name": "Boltzmann equation at a constant relaxation time, on HSE06's bands with spin–orbit coupling, as our own script fitted them to its levels and r²SCAN's", "program": "The DFT code and BoltzTraP2 26.3.1", "known_error": "In our only tests with gaps over 1 eV in r²SCAN, on three oxides and TiCoSb, whose gaps reach 2.2 eV, it fell short of all 14 measured coefficients, typically by a third. Our checks add no k-points between the lines that a note describes, so a value can occasionally be off by several times what they show, above all where many bands cross near an edge, as in a supercell."}, "notes": ["Each mass is that of one parabolic band with as many holes and the same conductivity or Seebeck coefficient.", "The values without an axis are for grains of all orientations side by side. In so low a symmetry the axes are the conductivity's principal ones, which are found anew at each doping and temperature.", "While one sign of carrier conducts, the coefficient depends on how the relaxation time changes with energy, and not on its length. The second set of values has scattering in proportion to the density of states, which in doped crystals missed measurements by more, nearly always falling short, and sometimes had the wrong sign.", "Doping only moves the Fermi level in the static crystal's bands, which is crude at 10²¹ per cm³. Phonon drag and polarons are left out, and whether the crystal can be so doped or so heated isn't calculated.", "The remaining notes are on the crystal's structure and ground state.", "r²SCAN puts Cu's and Ag's filled d levels too high, so such a compound's gap is typically 0.6 to 1.1 eV too narrow, and can close."], "caution": "Some of these results are doubtful; see the notes after them.", "values": {"net_doping_per_cm3": [1e+18, 1e+19, 1e+20, 1e+21], "seebeck_coefficient_microvolt_per_K": {"300 K": [661, 463, 273, 109], "600 K": [747, 549, 352, 160], "900 K": [782, 584, 386, 189]}, "seebeck_coefficient_with_scattering_by_density_of_states_microvolt_per_K": {"300 K": [578, 381, 194, 70], "600 K": [694, 496, 301, 132], "900 K": [753, 555, 358, 174]}, "seebeck_coefficient_by_axis_microvolt_per_K": {"best conducting": {"300 K": [631, 433, 243, 132], "600 K": [774, 576, 378, 179], "900 K": [800, 602, 403, 203]}, "second": {"300 K": [695, 497, 306, 87], "600 K": [720, 522, 325, 138], "900 K": [760, 562, 364, 169]}, "third": {"300 K": [661, 463, 267, 86], "600 K": [726, 528, 330, 139], "900 K": [764, 566, 368, 173]}}, "conductivity_over_relaxation_time_1e18_per_ohm_m_s": {"300 K": [0.02, 0.2, 1.9, 18], "600 K": [0.017, 0.17, 1.6, 15], "900 K": [0.014, 0.14, 1.4, 13]}, "conductivity_over_relaxation_time_by_axis_1e18_per_ohm_m_s": {"best conducting": {"300 K": [0.024, 0.24, 2.3, 26], "600 K": [0.024, 0.24, 2.4, 24], "900 K": [0.023, 0.23, 2.2, 22]}, "second": {"300 K": [0.022, 0.22, 2.2, 16], "600 K": [0.016, 0.16, 1.6, 13], "900 K": [0.012, 0.12, 1.2, 10]}, "third": {"300 K": [0.013, 0.13, 1.3, 10], "600 K": [0.01, 0.1, 0.98, 8.1], "900 K": [0.0078, 0.078, 0.77, 6.7]}}, "fermi_level_below_the_valence_band_top_eV": {"300 K": [-0.13, -0.07, 0.0, 0.09], "600 K": [-0.32, -0.2, -0.08, 0.06], "900 K": [-0.54, -0.36, -0.18, 0.02]}, "conductivity_mass_in_electron_masses": {"300 K": [1.4, 1.4, 1.4, 1.6], "600 K": [1.7, 1.7, 1.7, 1.9], "900 K": [2.0, 2.0, 2.0, 2.2]}, "seebeck_mass_in_electron_masses": {"300 K": [3.7, 3.7, 3.8, 4.0], "600 K": [3.6, 3.6, 3.6, 3.4], "900 K": [3.1, 3.1, 3.1, 2.9]}, "highest_power_factor_over_relaxation_time_1e10_W_per_m_K2_s": {"300 K": 22, "600 K": 39, "900 K": 46}, "doping_at_that_power_factor_per_cm3": {"300 K": 6e+20, "600 K": 8e+20, "900 K": 1e+21}, "seebeck_coefficient_at_that_power_factor_microvolt_per_K": {"300 K": 142, "600 K": 176, "900 K": 189}, "gap_of_these_bands_eV": 2.09}, "structure": {"cell": {"a": 12.796, "b": 4.627, "c": 13.274, "beta": 98.65}, "sites": [["Ag", "4a", 0, 0, 0], ["Ag", "4e", 0, 0.4918, 0.25], ["Sb", "8f", 0.2451, 0.0244, 0.8722], ["S", "8f", 0.1087, 0.3075, 0.4142], ["S", "8f", 0.1439, 0.1522, 0.699]], "relaxed_in": "r²SCAN", "starting_structure": "a measured one from the Crystallography Open Database"}, "ground_state": {"method": "r²SCAN", "program": "dft", "energy_above_hull_meV_per_atom": 0, "magnetic_order": "none"}, "notes_on_the_results": {"notes": ["The bands are r²SCAN's, corrected by a fit to HSE06's own levels at 36 k-points. Near the edges the fit misses a point that is left out of it by about 4 meV, on average.", "The bands have a gap of 2.09 eV, against a gap of 1.57 eV in r²SCAN with spin–orbit coupling.", "The sums count the calculated bands' states within 1.2 eV of the band edges, with BoltzTraP2's limit on the Fermi function's argument (fd._FD_XMAX) set to 60. For the second set, our script finds the mean squared velocity at each energy in bins of 0.005 meV, on up to eight randomly shifted k-meshes.", "BoltzTraP2 interpolated the bands from 1,961 k-points that symmetry leaves distinct, and misses further points near the edges by about 1 meV. The crystal's lattice planes lie up to 13.1 Å apart, so each k-point near a band edge was put on a line of 16 across the zone, at right angles to those planes. As a check, the sums were repeated with lines of half as many, and with a Fourier series that is smoother from one line to the next, each time with other random shifts. That changes the given tables of Seebeck coefficients and conductivities by 3% or less, with a coefficient's size taken as at least 86 μV/K and at most 500.", "The highest power factor is sought among the dopings of 10¹⁷ to 10²¹ per cm³ that give the coefficient the carriers' own sign, and leave the Fermi level within 0.5 eV of the gap. At 900 K it is still rising at one of those limits.", "The remaining notes are on the crystal's structure and ground state.", "Learned potentials relaxed some other structures of this formula and put them higher, and DFT didn't calculate them, so one may still be lower."]}, "run_times": {"this_property": ["r²SCAN+SOC single point with band energies, 29 runs (16 atoms, 30 k-points): from 16 s (bands at 6 k-points) to 4.0 min (bands at 78 k-points) on 16 vCPUs, summing to 37 min.", "Gaussian-process model of a hybrid's correction to the bands, 3 runs: 2 to 3 s each on 4 vCPUs (AMD EPYC), summing to 7 s.", "HSE06+SOC single point with band energies, 4 runs (16 atoms, 12 k-points, light settings): from 1.7 min (bands at 6 k-points) to 3.3 min (bands at 9 k-points) on 32 vCPUs (AMD EPYC), summing to 10 min.", "BoltzTraP2, band interpolation and Boltzmann transport, 3 runs (16 atoms, 14 bands): from 14 s (984 irreducible k-points) to 36 s (1,961 irreducible k-points) on 4 vCPUs (Intel Xeon), summing to 84 s.", "Together these used 15 vCPU-hours."]}}